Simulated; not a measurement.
{"formula": "La2SiO5", "space_group": "C2/c", "property": "point defect", "of": {"defect": "Pm on La's site", "site": ["La", "8f", 0.1915, 0.3327, 0.2575]}, "method": {"name": "r²SCAN supercell at one k-point, searched from several starting structures in PBEsol, corrected for its size, and set against HSE06's band edges, with the 4f electrons of Pm held in the core, as many as Pm³⁺ has", "program": "VASP 6.6.1, with our DFT code for the band edges and the permittivity, and pydefect 0.10.1 for the correction", "known_error": "This sort of defect wasn't checked systematically, but donors' levels deeper than 0.1 eV were 0.4 eV from measured ones on average, and anion vacancies' 0.6 eV; any level at which the 4f shell of Pm gains or loses an electron is missing, and so is any charge that needs one; formation energies were 0.5 eV off for Schottky and Frenkel pairs, nearly all in halides, and a like calculation of neutral oxygen vacancies was 0.8 eV off."}, "notes": ["An electron that might trap itself beside it wasn't sought. Only the nearest neighbours are listed, so longer bonds may be left out.", "The remaining notes are on the crystal's structure and ground state.", "The gap in r²SCAN is typically 20 to 30% too narrow, by our tests."], "caution": "Some of these results are doubtful; see the notes after them.", "values": {"stable_charges": null, "transition_levels": null, "formation_energy_with_fermi_level_at_valence_band_top_eV": null, "formation_energy_with_fermi_level_in_mid_gap_eV": null}, "structure": {"cell": {"a": 11.433, "b": 11.853, "c": 11.655, "beta": 98.8}, "sites": [["La", "8f", 0.0253, 0.1383, 0.4294], ["La", "8f", 0.1411, 0.3571, 0.9302], ["La", "8f", 0.1915, 0.3327, 0.2575], ["Si", "4e", 0, 0.8725, 0.25], ["Si", "8f", 0.1683, 0.4023, 0.5595], ["O", "4e", 0, 0.248, 0.25], ["O", "8f", 0.0217, 0.0514, 0.637], ["O", "8f", 0.0595, 0.3123, 0.5389], ["O", "8f", 0.1155, 0.2077, 0.7898], ["O", "8f", 0.1293, 0.4818, 0.1197], ["O", "8f", 0.1659, 0.22, 0.0767], ["O", "8f", 0.2047, 0.4439, 0.4344], ["O", "8f", 0.2159, 0.1567, 0.3661]], "relaxed_in": "r²SCAN", "starting_structure": "a calculated one from the Materials Project"}, "ground_state": {"method": "r²SCAN", "program": "our DFT code", "energy_above_hull_meV_per_atom": 76, "magnetic_order": "none"}, "notes_on_the_results": {"notes": ["Charges from +2 to −2 were calculated, in a supercell of 96 atoms whose images lie 11.4 Å apart. There, at one mean-value k-point, away from Γ, VASP relaxed 19 defect structures with PBEsol, and then, with r²SCAN, the best at each charge that the defect held. A relaxation stops, often at its first step in the second functional, once it is predicted to gain under 4 meV more in the first or 8 meV in the second, and that gain is counted. One that runs out of steps may have up to 50 meV left. The size correction (after Kumagai and Oba) uses a static permittivity of 11.6 to 15.0 by axis. Of three sites it is on the one that is lowest at a charge of 0, by 0.06 and 0.07 eV in PBEsol. Its other charges were started only there, and on another site its levels may differ.", "The band edges are HSE06's, by our DFT code, 5.6 eV apart. Aligned by the mean electrostatic potential, HSE06's valence-band top lies 0.71 eV below r²SCAN's, and its conduction-band bottom 0.34 eV above r²SCAN's, whose gap is 4.51 eV with the supercell's settings. Unless it is said below, a deep level stays put while those edges move, so its depth changes by that edge's shift.", "The defect's levels aren't settled, since at a charge of +1 and −1 a run didn't finish or didn't settle.", "The study goes on without counting those runs of the defect, so none of the numbers below is settled. As the Fermi level rises through the gap, the defect's charge goes from +1 to 0, then −1. (+1/0) lies 0.76 eV above the valence-band top and 4.81 eV below the conduction-band bottom: its hole traps itself on a pair of O that were 2.66 Å apart. That comes from the closed shell's own orbital, counted from the band edge, which avoids the self-interaction that spreads such a carrier. This level moves with that edge, so HSE06's shift is no part of its depth. This study doesn't try the perfect crystal, which may trap a hole as deeply by itself. (0/−1) lies 5.15 eV above the valence-band top and 0.42 eV below the conduction-band bottom.", "At a charge of 0, it has 6 O at 2.34 to 2.41 Å, where La had 6 O at 2.40 to 2.47 Å. At a charge of −1, with one unpaired electron and 67% of the atoms' spin on three La, it has 6 O at 2.33 to 2.38 Å, where La had 6 O at 2.40 to 2.47 Å. At a charge of +1 the defect has the trapped hole. It is shared by two O, which close from 2.66 to 2.44 Å and hold 60% and 27% of its orbital.", "Formation energy, not settled: 0.09 eV with the Fermi level in mid-gap (−0.67 eV at the valence-band top and −0.33 eV at the conduction-band bottom), under the conditions of growth that favour the defect most, with chemical potentials, counted from the elements at 0 K, of −7.75 eV for Pm and −7.70 eV for La, in equilibrium with solid La₄SiO₈ (structure by analogy), solid La₂Si₂O₇ from the Materials Project and solid Pm₂SiO₅ (structure by analogy). Where the energy is below zero, the defect would form until it had moved the Fermi level. These energies put the crystal 42 meV per atom above its competing phases of other formulas, so it is taken as level with them, which narrows the chemical potentials' range or fixes them.", "At a charge of +1 the defect can capture an electron from the conduction-band bottom, which frees 4.81 eV. Its luminescence isn't settled, since its levels aren't, so these numbers are only for information. The atoms then move, by 3.6 amu^½ Å in mass-weighted distance, and give 1.25 eV to phonons, so the emission peaks at 3.56 eV. Of that relaxation, 0.36 eV is the correction for the cell's size, mostly for the ions' polarisation beyond it. The motion and its forces are only those within the cell. By the forces that set off that motion, the phonons' mean energy is 61 meV, and so the Huang–Rhys factor is 20. That makes the band 0.65 eV wide at half its height in the cold, and 0.72 eV at 300 K. The two states' parabolas cross 2.5 eV up, which is the classical barrier to capture without light. Any error in HSE06's gap passes into these energies.", "At a charge of +1 and −1 at least one starting structure didn't settle, or rearranged the whole cell, and is left out. The 4f electrons of Pm are held in the core, so any band edge, level or trapping that they would bring is left out. Much of the conduction-band bottom lies on La, whose 4f levels r²SCAN misplaces, so the defect's levels are less sure than usual.", "The remaining notes are on the crystal's structure and ground state.", "The crystal lies 76 meV per atom above another structure of this formula, one from the Materials Project in space group P2_1/c."]}, "run_times": {"this_property": ["Our DFT code, r²SCAN single point (48 atoms, 16 k-points): 11 s on 16 vCPUs (AMD EPYC).", "Our DFT code, HSE06 single point (48 atoms, 8 k-points): 3.7 min on 32 vCPUs (AMD EPYC).", "Our DFT code, r²SCAN single point with band energies (48 atoms, 30 k-points, bands at 4 k-points): 18 s on 16 vCPUs (AMD EPYC).", "Our DFT code, r²SCAN DFPT Γ-point phonons, permittivity and Born charges with their ground state (48 atoms, 16 k-points, further k-points of its own for the field's response): 2.8 min on 16 vCPUs (AMD EPYC).", "pydefect, finite-size charge corrections, 19 runs: 2 to 8 s each on 4 vCPUs, summing to 58 s.", "Its runs, timed or not, include those on the perfect crystal, and any on an element, but not those behind its hull of competing phases."]}}